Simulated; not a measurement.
{"formula": "Fe5Si3", "space_group": "P6_3/mcm", "property": "orbital make-up of the electronic states", "method": {"name": "r²SCAN, with Löwdin's projections of the states", "program": "our DFT code", "known_error": "In our tests on 61 crystals, our DFT code and VASP agreed within 0.05 eV on a centre and 1 point on a share nine times in ten, but another choice of orbitals often changes a share by 10 to 60% of itself, and typically moves a centre by 0.1 eV, or by 0.3 for an early metal's d and 0.7 for a metal's p."}, "notes": ["Our DFT code projects the states on free atoms' orbitals, made orthogonal by Löwdin's method, and our own script averages over energy, so counts and shares are approximate.", "A shell's centre is the mean energy of the middle 80% of its filled states, over all its element's atoms, and its marks are the means around their 10% and 90% points. Its count includes its share of the bonds, so a formally empty shell has one too.", "Energies are from the Fermi level, and states are counted down to −12 eV, or −17 for Si 3p. A shell may have gaps between its marks, so its centre is a mean and needn't be a level. Weight in a distant band can pull a mark far out, and the centre too.", "Densities of states are of both spins, and are converged to about 5%, except beside narrow peaks and in dips. Those at the Fermi level are averaged over about 0.1 eV, so beside a steep edge they take in its tail.", "The rest of the states lies in shells that aren't named, such as most elements' outer s, or in no orbital, as between the atoms. Most metals' empty p shells aren't projected on, so their neighbours' counts and shares take in part of that weight.", "The remaining notes are on the crystal's structure and ground state.", "r²SCAN puts the magnetic metals Cr, Fe and Co too low in energy beside many of their compounds, so one that has been made can seem unstable, most of all where that element is among its competing phases.", "r²SCAN can give a metal moments that are too large, or that the real one lacks, and can choose the wrong order."], "caution": "The crystal's structure or ground state is in some doubt; see the notes after the results.", "structure": {"cell": {"a": 6.72, "c": 4.67}, "sites": [["Fe", "4d", "1/3", "2/3", 0], ["Fe", "6g", 0.2345, 0, 0.25], ["Si", "6g", 0.6012, 0, 0.25]], "relaxed_in": "r²SCAN", "starting_structure": "a measured one from the Crystallography Open Database"}, "values": {"filled_shells": {"Fe 3d": {"electrons_per_atom": 6.9, "centre_eV": -2.57, "lower_mark_eV": -4.9, "upper_mark_eV": -0.6}, "Si 3p": {"electrons_per_atom": 3.1, "centre_eV": -4.75, "lower_mark_eV": -8.4, "upper_mark_eV": -1.9}}, "states_at_the_fermi_level_per_eV_per_atom": 0.56, "mean_states_per_eV_per_atom_in_ranges_from_the_fermi_level": {"−1.5 to 0 eV": 0.79, "−0.3 to 0 eV": 0.81, "0 to 0.3 eV": 0.41, "0 to 1.5 eV": 0.51}, "shares_at_the_fermi_level_percent": {"Fe 3d": 85, "Si 3p": 8, "the rest": 6}, "states_at_the_fermi_level_per_eV_per_atom_of_its_element": {"Fe 3d": 0.76, "Si 3p": 0.12}}, "ground_state": {"method": "r²SCAN", "program": "our DFT code", "energy_above_hull_meV_per_atom": 6, "magnetic_order": "antiferromagnetic"}, "notes_on_the_results": {"notes": ["Within 1.5 eV of the Fermi level the density of states, per eV and atom and averaged over about 0.1 eV, is highest (1.19) at the lower end of that range. Within 1.5 eV of the Fermi level it is lowest (0.38) at +0.30 eV.", "The remaining notes are on the crystal's structure and ground state.", "In its magnetic order, a distortion strains the crystal by up to 1.2% and shifts atoms by up to 0.09 Å, which is averaged out in the structure that is given."]}, "run_times": {"this_property": ["Our DFT code, r²SCAN single point with density of states (32 atoms, 144 k-points, 840-point k-mesh for the density of states, spin-polarised): 4.8 min on 16 vCPUs (AMD EPYC)."]}}